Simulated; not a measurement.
{"series": "Loss of an alkene from OEt in MH3(OEt), in the gas", "what_changes": "the central atom, M", "about": "These values are gathered from the members' own records, and the series may have further members that aren't given here. A pair of members is compared in the methods that have both. The methods disagree on it if two put it in opposite orders, each by more than any stated margin, and it's otherwise too close to tell if one is within that margin. Signs are counted likewise. A percentage is null where the mean size is within the margin. Agreement between methods doesn't show that they're right.", "quantities": [{"quantity": "the reaction's enthalpy at 298 K, in kJ/mol", "methods_and_checks": ["Single points, in Gaussian bases, on PBE0-D3(BJ) structures, with shared vibrational and spin–orbit terms. CCSD(T) is in a triple-zeta basis, with MP2's correction to quadruple zeta. A member may never have been made. The check that follows covers only the members that are marked as within it. On 16 measured enthalpies of reductive elimination (of H2, CH4, SiH4 or a halogen, mostly from groups 13 and 14), ωB97M-V is off by a mean of 11 kJ/mol (3.7%), and passes the marks that were set beforehand."], "members": [{"member": "SiH3(OEt)", "ωB97M-V": 58.1, "PBE0-D3(BJ)": 70.3, "r²SCAN-D4": 64.0, "ωB97M(2)": 59.5, "CCSD(T)": 52.7}, {"member": "GeH3(OEt)", "ωB97M-V": 58.4, "PBE0-D3(BJ)": 70.7, "r²SCAN-D4": 65.1, "ωB97M(2)": 60.3, "CCSD(T)": 54.2}, {"member": "SnH3(OEt)", "ωB97M-V": 54.6, "PBE0-D3(BJ)": 67.3, "r²SCAN-D4": 61.4, "ωB97M(2)": 56.6, "CCSD(T)": 50.9}], "agreement": {"margin": 4.0, "all methods": {"on_each_member's_sign": {"agree": 3, "disagree": 0}, "on_each_pair's_order": {"agree": 0, "disagree": 0, "too_close_to_tell": 3}}, "PBE0-D3(BJ) against ωB97M-V": {"on_each_member's_sign": {"agree": 3, "disagree": 0}, "on_each_pair's_order": {"agree": 0, "disagree": 0, "too_close_to_tell": 3}, "mean_difference": 12.4, "mean_absolute_difference_as_percent_of_the_mean_size": 21.7, "mean_absolute_difference_in_changes_between_members_as_percent_of_their_mean_size": null}, "r²SCAN-D4 against ωB97M-V": {"on_each_member's_sign": {"agree": 3, "disagree": 0}, "on_each_pair's_order": {"agree": 0, "disagree": 0, "too_close_to_tell": 3}, "mean_difference": 6.47, "mean_absolute_difference_as_percent_of_the_mean_size": 11.3, "mean_absolute_difference_in_changes_between_members_as_percent_of_their_mean_size": null}, "ωB97M(2) against ωB97M-V": {"on_each_member's_sign": {"agree": 3, "disagree": 0}, "on_each_pair's_order": {"agree": 0, "disagree": 0, "too_close_to_tell": 3}, "mean_difference": 1.77, "mean_absolute_difference_as_percent_of_the_mean_size": 3.1, "mean_absolute_difference_in_changes_between_members_as_percent_of_their_mean_size": null}, "CCSD(T) against ωB97M-V": {"on_each_member's_sign": {"agree": 3, "disagree": 0}, "on_each_pair's_order": {"agree": 0, "disagree": 0, "too_close_to_tell": 3}, "mean_difference": -4.43, "mean_absolute_difference_as_percent_of_the_mean_size": 7.8, "mean_absolute_difference_in_changes_between_members_as_percent_of_their_mean_size": null}}}, {"quantity": "the saddle point's enthalpy over the separate reactants at 298 K, in kJ/mol", "methods_and_checks": ["Single points, in Gaussian bases, on PBE0-D3(BJ) structures, with shared vibrational and spin–orbit terms. CCSD(T) is in a triple-zeta basis, with MP2's correction to quadruple zeta. A member may never have been made. The check that follows covers only the members that are marked as within it. A check on 9 measured activation energies (of β-hydride elimination from alkyls of B, Al and Ga, and of the decay of SiH4, Si2H6 and GeH4) missed its marks, as only 5 gave a saddle in PBE0. With ωB97M-V added for such saddles, 9 of the same cases give one, and ωB97M-V is off by a mean of 10 kJ/mol (6.3%), and most on Si2H6, whose saddle lies under its products. Its changes between like molecules are 83% off, and too few are clear for a verdict."], "members": [{"member": "SiH3(OEt)", "ωB97M-V": 262.0, "PBE0-D3(BJ)": 257.5, "r²SCAN-D4": 242.4, "ωB97M(2)": 264.3, "CCSD(T)": 266.8}, {"member": "GeH3(OEt)", "ωB97M-V": 262.2, "PBE0-D3(BJ)": 257.1, "r²SCAN-D4": 243.8, "ωB97M(2)": 263.6, "CCSD(T)": 265.4}, {"member": "SnH3(OEt)", "ωB97M-V": 255.5, "PBE0-D3(BJ)": 248.1, "r²SCAN-D4": 237.4, "ωB97M(2)": 257.1, "CCSD(T)": 257.9}], "agreement": {"margin": 4.0, "all methods": {"on_each_member's_sign": {"agree": 3, "disagree": 0}, "on_each_pair's_order": {"agree": 2, "disagree": 0, "too_close_to_tell": 1}}, "PBE0-D3(BJ) against ωB97M-V": {"on_each_member's_sign": {"agree": 3, "disagree": 0}, "on_each_pair's_order": {"agree": 2, "disagree": 0, "too_close_to_tell": 1}, "mean_difference": -5.67, "mean_absolute_difference_as_percent_of_the_mean_size": 2.2, "mean_absolute_difference_in_changes_between_members_as_percent_of_their_mean_size": 43.3}, "r²SCAN-D4 against ωB97M-V": {"on_each_member's_sign": {"agree": 3, "disagree": 0}, "on_each_pair's_order": {"agree": 2, "disagree": 0, "too_close_to_tell": 1}, "mean_difference": -18.7, "mean_absolute_difference_as_percent_of_the_mean_size": 7.2, "mean_absolute_difference_in_changes_between_members_as_percent_of_their_mean_size": 22.4}, "ωB97M(2) against ωB97M-V": {"on_each_member's_sign": {"agree": 3, "disagree": 0}, "on_each_pair's_order": {"agree": 2, "disagree": 0, "too_close_to_tell": 1}, "mean_difference": 1.77, "mean_absolute_difference_as_percent_of_the_mean_size": 0.7, "mean_absolute_difference_in_changes_between_members_as_percent_of_their_mean_size": 13.4}, "CCSD(T) against ωB97M-V": {"on_each_member's_sign": {"agree": 3, "disagree": 0}, "on_each_pair's_order": {"agree": 2, "disagree": 0, "too_close_to_tell": 1}, "mean_difference": 3.47, "mean_absolute_difference_as_percent_of_the_mean_size": 1.3, "mean_absolute_difference_in_changes_between_members_as_percent_of_their_mean_size": 35.8}}}]}